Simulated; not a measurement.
{"formula": "Ba3Cr2NpO9", "space_group": "P-3m1", "property": "effective masses", "method": {"name": "r²SCAN+U without spin–orbit coupling or phonons, as the bare bands' conductivity masses, averaged over each edge's carriers at 300 K", "program": "The DFT code and BoltzTraP2 26.3.1"}, "notes": ["A carrier's mass is the harmonic mean over directions.", "The distance to the next band is the least at one k-point, among the states within 0.1 eV of the edge.", "The moments are held in their order, which a real crystal may have lost at 300 K. Another order, even of nearly the same energy, can halve or double a heavy mass.", "Values are capped at 50 mₑ. A heavier mass is only rough, and the interpolation's noise can make it far too light.", "These masses can depend strongly on the U, and with the same U two codes differed by a quarter in one of our tests. Real carriers in such a crystal may hop as small polarons, which are left out.", "In reality an actinide's 5f bands are much changed by spin–orbit coupling and by correlation, which are left out, so the figures for any edge that is made of them are only a rough guide.", "The remaining notes are on the crystal's structure and ground state.", "A partly filled 5f shell has several states in r²SCAN, and a calculation can end in one that is up to 0.1 eV per atom above the lowest, with another gap and another ranking of the magnetic orders.", "The ground state's moments on neptunium are the spins alone, without the orbital moments that spin–orbit coupling brings. The real moments on neptunium, and their order, may be quite different, or they may vanish.", "r²SCAN puts the filled 5f levels of neptunium too high and the empty ones too low, so the real gap may be much wider than r²SCAN's, as it was by 1.5 to 2 eV in our tests of three dioxides.", "With spin–orbit coupling a gap in r²SCAN+U is usually too narrow, so it needn't be nearer the real one than the gap without.", "r²SCAN+U can choose the wrong magnetic order, or give one to a crystal that really has none."], "caution": "Some of these results are doubtful; see the notes after them.", "structure": {"cell": {"a": 5.751, "c": 7.118}, "sites": [["Ba", "1a", 0, 0, 0], ["Ba", "2d", "1/3", "2/3", 0.3096], ["Cr", "2d", "1/3", "2/3", 0.8477], ["Np", "1b", 0, 0, 0.5], ["O", "3e", 0.5, 0, 0], ["O", "6i", 0.1683, 0.8317, 0.6697]], "relaxed_in": "r²SCAN+U (U = 1 eV on Cr)", "starting_structure": "a calculated one from the Alexandria database"}, "values": {"electron_mass_mₑ": 31, "electron_masses_by_direction_mₑ": {"in the ab plane": 21, "along c": "over 50"}, "electron_density_of_states_mass_mₑ": 26, "effective_density_of_conduction_states_at_300_K_per_cm3": 3.4e+21, "distance_to_the_next_conduction_band_of_its_spin_eV": 0.0, "hole_mass_mₑ": 5.3, "hole_masses_by_direction_mₑ": {"in the ab plane": 3.5, "along c": "over 50"}, "hole_density_of_states_mass_mₑ": 8.6, "effective_density_of_valence_states_at_300_K_per_cm3": 6.4e+20, "distance_to_the_next_valence_band_of_its_spin_eV": 0.0}, "ground_state": {"method": "r²SCAN+U", "program": "dft", "energy_above_hull_meV_per_atom": 0, "magnetic_order": "antiferromagnetic"}, "notes_on_the_results": {"notes": ["Electrons: 21.2 mₑ in the ab plane and 1100 along c, with a harmonic mean of 31.5. Their density-of-states mass, with all bands and valleys, is 26.4 mₑ. At the edge's own wavevector, the next band of its spin lies 0.01 eV higher. Among the states within 0.1 eV of the edge, that vertical distance falls to zero.", "Holes: 3.55 mₑ in the ab plane and 130 along c, with a harmonic mean of 5.26. Their density-of-states mass, with all bands and valleys, is 8.65 mₑ. At the edge's own wavevector, the next band of its spin lies 0.09 eV lower. Among the states within 0.1 eV of the edge, that vertical distance falls to zero.", "The gap of these bands, 1.57 eV, is well under HSE06's, 2.73, so their edges may be other states than the real ones, or have other shapes.", "The magnetic cell is twice as large as the crystal's primitive cell. That folds the bands, so the next band can be the same one, brought from another wavevector."], "on_the_method": {"known_error": "We have no test on magnets or on bands as narrow as its electrons' and holes', whose masses depend strongly on the functional and the U, and whose real carriers often hop as small polarons."}}, "run_times": {"this_property": ["r²SCAN+U single point with band energies, 5 runs (30 atoms, 144 k-points, spin-polarised): from 65 s (bands at 19 k-points) to 6.8 min (bands at 320 k-points) on 16 vCPUs (Intel Xeon), summing to 18 min.", "BoltzTraP2, band interpolation and Boltzmann transport (30 atoms, 32 bands, 278 irreducible k-points): 7 s on 4 vCPUs (AMD EPYC).", "Together these used 4.9 vCPU-hours."]}}